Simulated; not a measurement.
{"material": "Hf0.5Zr0.5O2 with Ba on 6.25% of the cation sites and compensating vacancies on 3.12% of the O sites, as a (111) film at -2% biaxial strain", "series": ["Hf0.5Zr0.5O2 with n Ba on cation sites and n anion vacancies, in a cell of 32 formula units, as a (111) film at -2% strain: the number n changes", "Hf0.5Zr0.5O2 with 2 X on cation sites and 2 anion vacancies, in a cell of 32 formula units, as a (111) film at -2% strain: the element X changes", "Hf0.5Zr0.5O2 with 2 Ba on cation sites and 2 anion vacancies, in a cell of 32 formula units, as a (111) film: the strain changes", "Fluorite oxides with 2 Ba on cation sites and 2 anion vacancies, in a cell of 32 formula units, as a (111) film at -2% strain: the host changes"], "method": "Plane-wave PAW DFT in our DFT code, with static nuclei, in a neutral periodic cell of 32 formula units, Hf15Zr15Ba2O62. Structures were searched with the learned potential PET-MAD, which also proposed the steps, and relaxed on r²SCAN+rVV10's forces at the k-point (¼, ¼, ¼). Values in r²SCAN, PBEsol and LDA are each relaxed again in that functional, on its own lattice, and HSE06's are single points on the r²SCAN+rVV10 structures. Energies, gaps and charges are taken on four k-points that include Γ, after a search for lower electronic states, which also tries spin in the main method, and in the others if the gap is narrow. A gap is between the last filled and the first empty level there, a defect's included. The smooth cutoff is centred at 570 eV, or 510 eV in HSE06. The film is a bulk cell with no surfaces, whose plane is held at this strain from the same composition's stress-free polar phase (positive is tensile). It can stretch and shear out of that plane. The polar phase's long axis is a, its polar and spacer layers alternate along b, and its polar axis is c. Space groups are those of the pure oxides. The starting state was tested for a plateau by relaxing its atoms further, towards 0.001 eV/Å, and then its cell if they moved, and any fall of over 0.5 meV per formula unit was kept. The reversed states and any minimum on a route weren't tested so. The cations are in one fixed quasi-random arrangement. Coordinations are Hoppe's effective ones, with their weighted bond lengths. The dopants' and vacancies' sites aren't searched again in the reversed state, so it can differ in energy. Uniform reversal is a climbing elastic band on which the rows of anions along c are held in step, as is the ions' net shift along a and b. The atoms are otherwise free. A barrier is its top over the starting state. That top wasn't tested for a second unstable direction, so a lower way may lie beside it. The polarisation is half the charge that a reversal moves along c, by Berry phases. Those phases, and the images' and the reversed state's energies, are at (¼, ¼, ¼). The steepest slope is the field along c at which the band's own path would run downhill throughout. Nothing is relaxed in a field, so it only estimates the intrinsic coercive field. Real films switch by nuclei and moving walls, at lower fields. The free path holds no atoms, and its barrier depends on the cell's size. It was searched with PET-MAD, on which its way between the saddles rests. The other methods have only the saddle that is highest in the main one.", "known_errors": ["The checks against measurements give mean differences, for r²SCAN+rVV10 unless another method is named. Our marks were set beforehand. A value's is in brackets, and changes between compositions or stresses have to be within 50% of their size, with 80% going the right way.", "The polarisation by the tetragonal route, against spontaneous ones inferred from Y-doped HfO2 films: 12% off on 3 values (mark 20%). This met our marks.", "That polarisation, against √3 times the remanent one of (111) HfO2 films with Ce, Y or Zr: 2.1 times as large on 5 values (mark 20%); the changes are 46% off; 2 of 2 go the right way. This missed our marks. A remanent value counts only the part of a film that is polar and switches.", "The steepest slope of a uniform reversal's energy against its polarisation, on the route where it's least, against the coercive fields along c of (111) HfO2 films with Ce, Y or Zr: 7.7 times as large on 5 values (mark 50%). This missed our marks. Films switch by nuclei and moving walls.", "Barriers have no measured values. Other dopants weren't checked, nor the effects of vacancies or strain.", "VASP's r²SCAN+rVV10 differs by 4% on 22 barriers (of 74 meV per formula unit on average).", "In undoped crystals, on 24 barriers (of 106 meV per formula unit on average), the differences from the RPA are 5% for r²SCAN+rVV10, 7% for r²SCAN, 5% for PBEsol, 9% for LDA and 12% for HSE06.", "The free path is searched twice, the second time harder, and the lower sound one is kept. ", "Our DFT code warns that the Berry phases' mesh is coarse, but 2×2×4 k-points changed 15 polarisations by 0.3% at most.", "Another quasi-random arrangement of the dopants changed 48 uniform barriers by 11% on average, and 37 meV per formula unit at most."], "doubts": ["Some of these results are doubtful; see the notes after them."], "starting_state": {"r²SCAN+rVV10": {"a_b_c_A": [5.257, 4.997, 5.084], "angles_deg": [88.6, 88.6, 88.6], "volume_per_cation_site_A3": 33.35, "by_element": {"Ba": {"coordination": 6.8, "bond_A": 2.591, "bader_charge_e": 1.53}, "Hf": {"coordination": 6.6, "bond_A": 2.112, "bader_charge_e": 2.71}, "Zr": {"coordination": 6.4, "bond_A": 2.125, "bader_charge_e": 2.67}, "O": {"coordination": 3.2, "bond_A": 2.119, "bader_charge_e": -1.35}}, "mean_anion_shifts_from_fluorite_A": {"tetragonal_along_a": 0.355, "polar_along_c": 0.309, "antipolar_along_c": 0.31}, "mean_stress_in_the_plane_GPa": -7.9}, "gap_eV": {"r²SCAN+rVV10": 4.29, "HSE06": 5.37}}, "uniform_reversal": {"by the tetragonal structure": {"motion": "The threefold oxygens go back through their fluorite sites, and the same layers end polar.", "no_band_to_a_reversed_state": "In r²SCAN+rVV10 the reversed state relaxed to a structure nearer to the tetragonal phase. It ended 0.40 Å rms from the pure tetragonal phase, with 6 atoms over 0.7 Å from its sites, and 25% of the way to the antipolar phase."}, "with the layers changing roles": {"motion": "The spacer layers turn polar as the polar ones turn into spacers. Halfway is the Pbcn structure, or the tetragonal one where the antipolar shift vanishes.", "no_band_to_a_reversed_state": "In r²SCAN+rVV10 the reversed state relaxed to a structure nearer to the tetragonal phase. It ended 0.45 Å rms from the pure tetragonal phase, with 6 atoms over 0.7 Å from its sites, and 23% of the way to the antipolar phase."}, "across the cation planes": {"motion": "The threefold oxygens go on through a plane of cations, by the Pbcm structure. That moves charge the opposite way to the other two routes.", "barrier_meV_per_formula_unit": {"r²SCAN+rVV10": 107.2, "r²SCAN": 117.0, "PBEsol": 109.6, "LDA": 108.2, "HSE06": 126.8}, "polarisation_uC_per_cm2": {"r²SCAN+rVV10": 57.4, "r²SCAN": 59.8, "PBEsol": 58.9, "LDA": 57.4}, "steepest_slope_as_a_field_there_and_back_MV_per_cm": {"r²SCAN+rVV10": [15.1, 16.1], "r²SCAN": [15.8, 17.4], "PBEsol": [15.3, 17.0], "LDA": [15.9, 17.7]}, "reversed_state's_energy_meV_per_formula_unit": {"r²SCAN+rVV10": -5.3, "r²SCAN": -3.2, "PBEsol": -3.7, "LDA": -5.8}, "r²SCAN+rVV10": {"polarisation_normal_to_the_film_uC_per_cm2": 34.1, "anions'_mean_travel_against_the_cations_A": 0.602, "effective_charge_of_an_anion_over_that_travel_e": -2.05, "images": {"charge_switched_uC_per_cm2": [0.0, 6.5, 16.0, 27.6, 42.5, 59.3, 75.6, 89.4, 100.1, 108.8, 114.7], "energy_meV_per_formula_unit": [0.0, 5.2, 30.3, 64.6, 94.9, 107.4, 94.1, 61.2, 26.6, 1.4, -5.3], "largest_force_left_eV_per_A": 0.04}}, "top": {"r²SCAN+rVV10": {"a_b_c_A": [5.262, 4.969, 5.075], "angles_deg": [89.0, 88.6, 88.8], "volume_per_cation_site_A3": 33.15, "by_element": {"Ba": {"coordination": 7.3, "bond_A": 2.635, "bader_charge_e": 1.52}, "Hf": {"coordination": 6.0, "bond_A": 2.097, "bader_charge_e": 2.7}, "Zr": {"coordination": 6.1, "bond_A": 2.122, "bader_charge_e": 2.66}, "O": {"coordination": 3.0, "bond_A": 2.103, "bader_charge_e": -1.35}}, "mean_anion_shifts_from_fluorite_A": {"tetragonal_along_a": 0.348, "polar_along_c": 0.616, "antipolar_along_c": 0.625}, "mean_stress_in_the_plane_GPa": -4.9}, "gap_eV": {"r²SCAN+rVV10": 4.09, "HSE06": 5.15}}}}, "lowest_free_path_found": {"search": "PET-MAD relaxed 2 paths, towards 1 reversed state. The one that was kept, by its r²SCAN+rVV10 top, began as the route across the cation planes, taken by single rows of oxygen. It has 5 high summits in PET-MAD, of which r²SCAN+rVV10 refined 1.", "barrier_meV_per_formula_unit": {"r²SCAN+rVV10": 14.9, "r²SCAN": 15.7, "PBEsol": 14.5, "LDA": 15.6, "HSE06": 14.9}, "PET-MAD": {"deepest_well_on_the_way_under_both_polar_states_meV_per_formula_unit": 34}, "r²SCAN+rVV10": {"barrier_eV_per_cell": 0.48, "barrier_over_the_lowest_uniform_one": 0.14, "rows_of_oxygen_at_the_top": {"under a fifth of the way": 5, "on their way": 3, "over four fifths of the way": 0}}, "top": {"r²SCAN+rVV10": {"a_b_c_A": [5.233, 5.021, 5.136], "angles_deg": [87.7, 88.3, 88.6], "volume_per_cation_site_A3": 33.69, "by_element": {"Ba": {"coordination": 6.9, "bond_A": 2.617, "bader_charge_e": 1.53}, "Hf": {"coordination": 6.4, "bond_A": 2.109, "bader_charge_e": 2.71}, "Zr": {"coordination": 6.4, "bond_A": 2.131, "bader_charge_e": 2.67}, "O": {"coordination": 3.2, "bond_A": 2.12, "bader_charge_e": -1.35}}, "mean_anion_shifts_from_fluorite_A": {"tetragonal_along_a": 0.351, "polar_along_c": 0.407, "antipolar_along_c": 0.409}, "mean_stress_in_the_plane_GPa": -4.8}, "gap_eV": {"r²SCAN+rVV10": 4.41, "HSE06": 5.51}}}, "changes": {"from": "Hf0.5Zr0.5O2 with Ba on 6.25% of the cation sites and compensating vacancies on 3.12% of the O sites, as a (111) film at 0% biaxial strain", "the barrier to uniform reversal across the cation planes, in meV per formula unit": {"r²SCAN+rVV10": -18.5, "r²SCAN": -17.4, "PBEsol": -16.5, "LDA": -17.8, "HSE06": -20.3, "methods_agree_on_the_sign": "yes"}, "the barrier on the lowest free path found, in meV per formula unit": {"r²SCAN+rVV10": -8.5, "r²SCAN": -12.8, "PBEsol": -10.8, "LDA": -7.6, "HSE06": -17.9, "methods_agree_on_the_sign": "yes", "note": "The other case's record lists a doubt on this."}, "the polarisation that reverses across the cation planes, in μC/cm²": {"r²SCAN+rVV10": -2.6, "r²SCAN": -2.0, "PBEsol": -1.7, "LDA": -2.6, "methods_agree_on_the_sign": "yes"}}, "r²SCAN+rVV10_structure_at_the_top_across_the_cation_planes": {"cell_A": [[10.523, 0.067, 0.111], [0.142, 9.936, 0.111], [0.142, 0.067, 10.15]], "fractional_positions": {"Ba": "0.9937 0.9638 0.9913; 0.2551 0.4690 0.2308", "Hf": "0.0182 0.0105 0.4795; 0.9831 0.2426 0.7337; 0.0184 0.5166 0.4896; 0.9962 0.7392 0.2457; 0.2655 0.2394 0.4998; 0.2692 0.7443 0.4758; 0.4987 0.2438 0.2262; 0.4888 0.2324 0.7223; 0.5084 0.5162 0.9898; 0.5139 0.5191 0.4828; 0.4849 0.7444 0.2346; 0.7383 0.0223 0.7251; 0.7653 0.2421 0.9672; 0.7702 0.2496 0.4740; 0.7457 0.7343 0.9665", "Zr": "0.9801 0.2482 0.2334; 0.0129 0.5144 0.9827; 0.9833 0.7371 0.7158; 0.2374 0.0252 0.2445; 0.2280 0.0085 0.7354; 0.2558 0.2296 0.9711; 0.2324 0.5093 0.7276; 0.2674 0.7432 0.9628; 0.5151 0.0143 0.9778; 0.5199 0.0118 0.4766; 0.4820 0.7518 0.7272; 0.7391 0.0202 0.2317; 0.7402 0.5214 0.2275; 0.7268 0.5075 0.7295; 0.7630 0.7371 0.4818", "O": "0.1336 0.1643 0.1139; 0.1323 0.1749 0.3585; 0.1188 0.1486 0.6061; 0.1241 0.1584 0.8475; 0.0254 0.4371 0.1999; 0.1906 0.4240 0.5079; 0.0501 0.4315 0.7306; 0.1902 0.4233 0.9677; 0.1098 0.6951 0.0913; 0.1264 0.6484 0.3631; 0.1297 0.6541 0.6026; 0.1179 0.6568 0.8514; 0.0638 0.9295 0.2703; 0.2012 0.9348 0.4879; 0.0533 0.9215 0.7213; 0.2201 0.9347 0.9493; 0.3772 0.1020 0.1065; 0.3754 0.1224 0.3519; 0.3790 0.0996 0.6034; 0.3820 0.1115 0.8518; 0.4313 0.3437 0.4416; 0.3097 0.3217 0.7112; 0.4206 0.3403 0.0360; 0.3824 0.6343 0.0997; 0.3906 0.6182 0.3613; 0.3748 0.6017 0.6052; 0.3740 0.5920 0.8543; 0.3127 0.8402 0.2564; 0.4477 0.8303 0.4967; 0.3001 0.8196 0.7281; 0.4545 0.8317 0.9455; 0.6253 0.1558 0.1043; 0.6270 0.1592 0.3558; 0.6271 0.1561 0.5988; 0.6206 0.1536 0.8551; 0.5548 0.4362 0.2216; 0.6889 0.4301 0.5015; 0.5495 0.4193 0.7338; 0.6880 0.4281 0.9770; 0.6216 0.6587 0.1020; 0.6314 0.6537 0.3531; 0.6240 0.6556 0.6070; 0.6182 0.6472 0.8529; 0.5605 0.9292 0.2453; 0.7008 0.9272 0.4762; 0.5614 0.9334 0.7201; 0.7018 0.9292 0.9863; 0.8631 0.1356 0.1124; 0.8790 0.1012 0.3571; 0.8758 0.1062 0.6009; 0.8637 0.1084 0.8471; 0.7954 0.3350 0.2686; 0.9463 0.3343 0.4753; 0.8007 0.3252 0.7297; 0.9359 0.3357 0.9557; 0.8672 0.6220 0.0989; 0.8764 0.6062 0.3569; 0.8710 0.5998 0.6070; 0.8738 0.6121 0.8562; 0.8317 0.8476 0.2048; 0.9427 0.8242 0.4915; 0.8073 0.8341 0.7528"}}, "notes_on_the_results": {"doubts": ["In PET-MAD the free path passes through a structure 34 meV per formula unit below both polar states. The barrier that is given counts from the start, and the climb out of that structure is larger."]}, "run_times": ["tighter r²SCAN+rVV10 relaxations of the phases in our DFT code, 6 runs (94 atoms): 55 to 125 s each on 8 vCPUs (AMD EPYC 9755, Intel Xeon).", "one route's r²SCAN+rVV10 relaxations and elastic bands in our DFT code, with starts and steps from PET-MAD, 3 runs (94 atoms): 465 to 634 s each on 8 vCPUs (AMD EPYC 9755).", "a search for paths with PET-MAD, and its r²SCAN+rVV10 saddles in our DFT code, 2 runs (94 atoms): 485 to 1,157 s each on 16 vCPUs (Intel Xeon 6975P-C, Intel Xeon Platinum 8375C).", "r²SCAN+rVV10 single points in our DFT code, with a search for lower electronic states and Bader charges (94 atoms): 1,419 s on 8 vCPUs (AMD EPYC 9755).", "the phases, bands and saddle relaxed again in r²SCAN, in our DFT code, with steps from PET-MAD (94 atoms): 1,152 s on 8 vCPUs (AMD EPYC 9755).", "tighter r²SCAN relaxations of the phases in our DFT code (94 atoms): 323 s on 8 vCPUs (AMD EPYC 9755).", "r²SCAN single points in our DFT code, with a search for lower electronic states (94 atoms): 659 s on 8 vCPUs (AMD EPYC 9755).", "the phases, bands and saddle relaxed again in PBEsol, in our DFT code, with steps from PET-MAD (94 atoms): 1,007 s on 8 vCPUs (AMD EPYC 9755).", "tighter PBEsol relaxations of the phases in our DFT code (94 atoms): 230 s on 8 vCPUs (AMD EPYC 9755).", "PBEsol single points in our DFT code, with a search for lower electronic states (94 atoms): 197 s on 8 vCPUs (AMD EPYC 9755).", "the phases, bands and saddle relaxed again in LDA, in our DFT code, with steps from PET-MAD (94 atoms): 924 s on 8 vCPUs (AMD EPYC 9755).", "tighter LDA relaxations of the phases in our DFT code (94 atoms): 203 s on 8 vCPUs (AMD EPYC 9755).", "LDA single points in our DFT code, with a search for lower electronic states (94 atoms): 202 s on 8 vCPUs (AMD EPYC 9755).", "HSE06 single points in our DFT code, with a search for lower electronic states (94 atoms): 58 s on one H100.", "r²SCAN+rVV10 single points in our DFT code, with a search for lower electronic states and Berry phases (94 atoms): 821 s on 8 vCPUs (AMD EPYC 9755).", "r²SCAN single points in our DFT code, with a search for lower electronic states and Berry phases (94 atoms): 783 s on 8 vCPUs (AMD EPYC 9755).", "PBEsol single points in our DFT code, with a search for lower electronic states and Berry phases (94 atoms): 171 s on 8 vCPUs (AMD EPYC 9755).", "LDA single points in our DFT code, with a search for lower electronic states and Berry phases (94 atoms): 181 s on 8 vCPUs (AMD EPYC 9755)."]}